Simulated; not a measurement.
{"formula": "V4MoS8", "space_group": "P6_3/mmc", "property": "relaxed structure and formation energy", "method": {"name": "r²SCAN", "program": "dft", "known_error": "On magnetic metals in our tests, it missed measured formation enthalpies by 0.08 eV per atom and volumes by 2% on average. Its competing phases and elements may have used any of our builds. Put on one zero, their energies agreed within 0.13 meV per atom in nine of ten, but about one magnetic run in fifty ended in another state."}, "notes": ["A learned potential took the relaxation's first steps, and DFT finished it. No distortion of lower symmetry was looked for, except any that an order of spins or orbitals brings, so the crystal may be unstable against one.", "The hull is built from a list of measured and predicted phases of these elements, in the same method. Most of those were relaxed by a learned potential and then loosely by DFT, which in a few left the potential's cell as it was.", "In our tests the cohesive energies of 22 transition metals missed by 0.4 eV per atom on average, and a compound carries its elements' errors in proportion.", "The states at the Fermi level are averaged over about 0.1 eV.", "A label such as V1 counts that element's sites, in the structure's order.", "The formation energy is relative to bcc V, bcc Mo and orthorhombic S₈.", "Our list of phases has no other structure of this formula, so none was compared.", "Without a U, r²SCAN can turn an insulating sulfide or selenide with moments into a metal, as r²SCAN did GaV₄S₈ in our tests, though most such metals had no gap in HSE06 either.", "r²SCAN can give a metal moments that are too large, or that the real one lacks, and can choose the wrong order."], "caution": "Some of these results are doubtful; see the notes after them.", "structure": {"cell": {"a": 6.437, "c": 12.025}, "sites": [["Mo", "2a", 0, 0, 0], ["V", "2b", 0, 0, 0.25], ["V", "6h", 0.4919, 0.9838, 0.25], ["S", "4f", "1/3", "2/3", 0.1248], ["S", "12k", 0.1675, 0.335, 0.6298]], "relaxed_in": "r²SCAN", "before_relaxation": {"source": "a guess, made by putting other elements into a known structure and scaling its cell", "space_group": "P6_3/mmc", "cell": {"a": 6.498, "c": 11.751}, "sites": [["Mo", "2a", 0, 0, 0], ["V", "2b", 0, 0, 0.25], ["V", "6h", 0.4936, 0.9872, 0.25], ["S", "4f", "1/3", "2/3", 0.1179], ["S", "12k", 0.166, 0.332, 0.6206]]}}, "values": {"formation_energy_eV_per_atom": -1.048, "energy_above_hull_meV_per_atom": 128, "cohesive_energy_eV_per_atom": 4.74, "band_gap_eV": 0.0, "states_at_fermi_level_per_eV_per_atom": 0.07, "unenhanced_sommerfeld_coefficient_mJ_per_K2_per_mol_of_atoms": 0.16, "density_g_per_cm3": 4.28, "volume_Å3_per_atom": 16.6, "magnetic_order": "ferrimagnetic", "kind_of_order_is_decided_in_this_method": false, "net_moment_μB_per_formula_unit": 2.05, "dimensions_of_bonding": 3, "is_polar": false, "nearest_neighbours_Å": {"V–S": 2.32, "Mo–S": 2.43}, "neighbours": {"Mo": "6 S at 2.43 Å and 2 V at 3.01 Å [MoS₆ octahedron, angles 83 to 97°]", "V1": "6 S at 2.36 Å, 2 Mo at 3.01 Å and 6 V at 3.22 Å [VS₆ trigonal prism]", "V2": "6 S (2 at 2.32 and 4 at 2.39 Å) and 4 V (2 at 3.06 and 2 at 3.22 Å) [VS₆ trigonal prism]", "S1": "3 V at 2.32 Å", "S2": "3 V (1 at 2.36 and 2 at 2.39 Å) and 1 Mo at 2.43 Å"}, "lowest_mixture_of_other_formulas": [{"formula": "V5S8", "space_group": "C2/m", "share_of_atoms": 0.5, "formation_energy_eV_per_atom": -1.2, "structure_is_from": "the Materials Project"}, {"formula": "V3S4", "space_group": "C2/m", "share_of_atoms": 0.269, "formation_energy_eV_per_atom": -1.304, "structure_is_from": "the Materials Project"}, {"formula": "MoS2", "space_group": "P6_3/mmc", "share_of_atoms": 0.231, "formation_energy_eV_per_atom": -0.977, "structure_is_from": "the Materials Project"}], "energy_above_that_mixture_meV_per_atom": 128}, "notes_on_the_results": {"notes": ["Through its 6 S, Mo shares faces with 2 V, and corners with 12 V. Through its 6 S, V1 shares faces with 2 Mo, and edges with 6 V. Through its 6 S, V2 shares edges with 6 V, and corners with 4 Mo.", "The magnetic order is undecided, since the lowest states are too close to rank with confidence.", "In its magnetic order, a distortion shifts atoms by up to 0.01 Å, which is averaged out in the structure that is given.", "It has no gap, as the valence and conduction bands overlap, by at least 0.29 eV."]}, "run_times": {"relaxation_and_ground_state": ["The learned potential PET-OMat, first guess at the structure, which DFT may not use (26 atoms): 9 s on 4 vCPUs (AMD EPYC).", "r²SCAN single point, 2 runs (26 atoms): 19 s (144 k-points, light settings) and 26 s (32 k-points, spin-polarised) on 4 vCPUs (AMD EPYC).", "r²SCAN single point, 81 runs (spin-polarised): from 11 s to 3.2 min (both of those: 26 atoms, 144 k-points, light settings) on 16 vCPUs, summing to 69 min.", "r²SCAN relaxation, 5 runs (spin-polarised): from 38 s (26 atoms, 144 k-points, 7 steps) to 2.0 min (52 atoms, 128 k-points, 5 steps) on 16 vCPUs (AMD EPYC), summing to 6.2 min.", "r²SCAN single point with band energies, 3 runs (26 atoms, 256 k-points, spin-polarised): from 65 s (bands at 22 k-points) to 2.2 min (bands at 109 k-points) on 16 vCPUs (AMD EPYC), summing to 5.3 min.", "Together these used 22 vCPU-hours."]}}